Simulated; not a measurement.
{"formula": "Mo3Ni", "space_group": "Cmmm", "property": "orbital make-up of the electronic states", "method": {"name": "r²SCAN, with Löwdin's projections of the states", "program": "our DFT code", "known_error": "In our tests on 61 crystals, our DFT code and VASP agreed within 0.05 eV on a centre and 1 point on a share nine times in ten, but another choice of orbitals often changes a share by 10 to 60% of itself, and typically moves a centre by 0.1 eV, or by 0.3 for an early metal's d and 0.7 for a metal's p."}, "notes": ["Our DFT code projects the states on free atoms' orbitals, made orthogonal by Löwdin's method, and our own script averages over energy, so counts and shares are approximate.", "A shell's centre is the mean energy of the middle 80% of its filled states, over all its element's atoms, and its marks are the means around their 10% and 90% points. Its count includes its share of the bonds, so a formally empty shell has one too.", "Energies are from the Fermi level, and states are counted down to −12 eV, or −17 for Mo 4d. A shell may have gaps between its marks, so its centre is a mean and needn't be a level. Weight in a distant band can pull a mark far out, and the centre too.", "Densities of states are of both spins, and are converged to about 5%, except beside narrow peaks and in dips. Those at the Fermi level are averaged over about 0.1 eV, so beside a steep edge they take in its tail.", "The rest of the states lies in shells that aren't named, such as most elements' outer s, or in no orbital, as between the atoms. Most metals' empty p shells aren't projected on, so their neighbours' counts and shares take in part of that weight."], "caution": "The crystal's structure or ground state is in some doubt; see the notes after the results.", "values": {"filled_shells": {"Mo 4d": {"electrons_per_atom": 5.2, "centre_eV": -3.0, "lower_mark_eV": -4.9, "upper_mark_eV": -0.9}, "Ni 3d": {"electrons_per_atom": 8.8, "centre_eV": -2.23, "lower_mark_eV": -3.9, "upper_mark_eV": -0.9}}, "states_at_the_fermi_level_per_eV_per_atom": 0.84, "mean_states_per_eV_per_atom_in_ranges_from_the_fermi_level": {"−1.5 to 0 eV": 1.02, "−0.3 to 0 eV": 0.75, "0 to 0.3 eV": 0.76, "0 to 1.5 eV": 0.88}, "shares_at_the_fermi_level_percent": {"Mo 4d": 62, "Ni 3d": 28, "the rest": 9}, "states_at_the_fermi_level_per_eV_per_atom_of_its_element": {"Mo 4d": 0.7, "Ni 3d": 0.96}}, "structure": {"cell": {"a": 3.229, "b": 4.221, "c": 8.424}, "sites": [["Mo", "2a", 0, 0, 0], ["Mo", "4l", 0, 0.5, 0.2677], ["Ni", "2d", 0, 0, 0.5]], "relaxed_in": "r²SCAN", "starting_structure": "a calculated one from the Alexandria database"}, "ground_state": {"method": "r²SCAN", "program": "our DFT code", "energy_above_hull_meV_per_atom": 86, "magnetic_order": "ferromagnetic", "kind_of_order_is_decided_in_this_method": false}, "notes_on_the_results": {"notes": ["Within 1.5 eV of the Fermi level the density of states, per eV and atom and averaged over about 0.1 eV, is highest (1.73) at −1.25 eV. Within 1.5 eV of the Fermi level it is lowest (0.63) at +0.55 eV.", "The remaining notes are on the crystal's structure and ground state.", "The magnetic order is undecided, since the lowest states are too close to rank with confidence. DFT often gives a metal weak moments that the real one lacks, so this one's may not be real."]}, "run_times": {"this_property": ["Our DFT code, r²SCAN single point with density of states, 2 runs (4 atoms, 5,000-point k-mesh for the density of states, spin-polarised): 45 s (3,087 k-points) and 66 s (980 k-points) on 16 vCPUs (Intel Xeon)."]}}